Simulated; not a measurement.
{"property": "binding energies and charge levels of a defect pair", "host": "monoclinic HfO₂", "formula": "HfO2", "space_group": "P2_1/c", "defect": "Ta on a site of Hf next to Y on a site of Hf", "symbol": "Ta_Hf–Y_Hf", "method": "The defects' values and the gaps are calculated by DFT, and not measured. The main ones are the hybrid HSE06's, with PBE0's and r²SCAN's beside them where those were obtained. The program is the DFT code, a plane-wave PAW code, at 420 eV, with one mean-value k-point in each supercell. In every functional the cell is held at r²SCAN's lattice, and the host's sites and the distances between them are r²SCAN's. At each charge r²SCAN relaxed many starts in the small cell (sites, bonds made or broken, spins and random moves), and the best of those in the main cell. HSE06 then relaxed the best few at the charges that might be stable, with further starts where a carrier might settle on one atom. PBE0, whose gap is wider, relaxed HSE06's lowest states again. Charged cells have Kumagai and Oba's correction (Phys. Rev. B 89, 195205), by our own code, with the static permittivity. Band edges are the perfect crystal's in the same functional, a hybrid's from a coarse mesh plus r²SCAN's change to a fine one, and they aren't shifted to the measured gap. As a check of the size, r²SCAN's lowest structures were relaxed again in the large cell. There is no spin–orbit coupling, dispersion term or vibrational energy. Each run's spin is collinear and fixed. Open shells with no net spin were tried only on dangling bonds in a covalent crystal, or where some moments had turned over by themselves. Holes on separate anions were mostly tried only with parallel spins, so their net spin is undecided.", "known_error": "Against 60 measured levels of pairs, most of them in Si and none a deep one in an oxide, this method's HSE06 missed by 0.09 eV on average and by at most 0.42, so close levels or spins may be in the wrong order, and 14 of the 60 came out metastable or at or beyond a band's edge. Against 18 measured binding energies HSE06 missed by 0.21 eV on average and by at most 0.74, nearly always binding too strongly. Other functionals' values weren't checked against measurements. Levels in wide-gap oxides and nitrides are probably less sure, since they move with the share of exact exchange. The large cell moved about 95% of r²SCAN's levels and bindings by 0.09 eV or less, though it tends to move a layered host's further. Searching 61 defects again, with three times the random moves, found a lower state in HSE06 for 5 of them, by 0.2 to 0.5 eV, and at 7 of 183 stable charges.", "definitions": "The two parts are nearest neighbours of their kinds of site, and an interstitial lies beside its partner or on an atom beside it. A binding energy is the separate parts' energy less the pair's, so it's positive where they attract. At a fixed charge the parts share it in the cheapest way that their counted states allow, which may leave a hole (h⁺) or an electron (e⁻) to the crystal. At a given Fermi level each has its own stable charge, and electrons come and go at that level. A neutral defect is the lowest of its neutral state and its charged ones with their carriers given to the crystal, at the band's edge or self-trapped. Each charge has the lowest sites, shape and spin that were found for it, so a level may join states on unlike sites. Levels are thermodynamic. Stable charges, structures and unlabelled values are HSE06's. A level at or just beyond an edge is of a localised state, and may lie inside the real gap, above all where HSE06's is too narrow. Another functional's values are for the same charges, from its own valence band, and may lie outside its own gap. They're left out where no such state was obtained in it, or its lowest isn't counted. A state isn't counted if a carrier has over 30% of its weight spread on the far half of the atoms, so shallow, hydrogen-like levels are missing, and such a donor or acceptor shows as charged across the gap. Nor is one in which the host breaks down at an extreme charge, by joining its anions with more holes than the parts bring or by further atoms leaving their sites, though most that have a milder charge's shape do count, as do most pairs with v_O at +2. Such states weren't searched in full. A state's energy is its cell's less the perfect cell's, with its electrons exchanged at the valence band's top and no reservoir for its atoms. Its nearest atoms are in Å from its middle. An atom's moment is the spin in its share of the cell, which can be a neighbour's dangling bond's. A small v is a vacancy.", "notes_with_values_in_HSE06_unless_they_name_another_method": ["Some of these results are doubtful; see the notes after them."], "band_gap_eV": {"HSE06": 5.69, "PBE0": 6.45, "r2SCAN": 4.59}, "binding_energies": {"at_fixed_charge": [{"reaction": "Ta_Hf(+1) + Y_Hf(0) → Ta_Hf–Y_Hf(+1)", "binding_eV": {"HSE06": 0.13, "PBE0": 0.13}}, {"reaction": "Ta_Hf(+1) + Y_Hf(-1) → Ta_Hf–Y_Hf(0)", "binding_eV": {"HSE06": 0.31, "PBE0": 0.31, "r2SCAN": 0.3, "r2SCAN_in_the_large_cell": 0.3}}, {"reaction": "Ta_Hf(0) + Y_Hf(-1) → Ta_Hf–Y_Hf(-1)", "binding_eV": {"HSE06": 0.08, "PBE0": 0.08, "r2SCAN": 0.09, "r2SCAN_in_the_large_cell": 0.09}}, {"reaction": "Ta_Hf(-1) + Y_Hf(-1) → Ta_Hf–Y_Hf(-2)", "binding_eV": {"HSE06": -0.13, "PBE0": -0.13, "r2SCAN": -0.11, "r2SCAN_in_the_large_cell": -0.11}}], "by_fermi_level_in_HSE06": [{"fermi_level": "the host's own trapped hole's", "reaction": "Ta_Hf(+1) + Y_Hf(+1) + e⁻ → Ta_Hf–Y_Hf(+1)", "doubt": "Undecided, since in HSE06 it would move by -0.9 eV with the rearranged states that aren't counted.", "binding_eV": {"HSE06": -0.02}}, {"fermi_level": "mid-gap", "reaction": "Ta_Hf(+1) + Y_Hf(-1) → Ta_Hf–Y_Hf(0)", "binding_eV": {"HSE06": 0.31}}, {"fermi_level": "the conduction band's bottom", "reaction": "Ta_Hf(-1) + Y_Hf(-1) → Ta_Hf–Y_Hf(-2)", "binding_eV": {"HSE06": -0.13}}], "between_neutral_defects_in_HSE06": {"binding_eV": {"HSE06": 4.39}, "with_their_carriers_in_the_crystal": []}, "further_apart_in_r2SCAN": {"charge": 0, "about": "Some pairings beyond nearest neighbours, on the nearest pair's kinds of site, each relaxed once at its spin, with no search. A negative energy means that it's bound more strongly.", "pairings": [{"sites_apart_Å": 4.54, "energy_above_the_nearest_pair_eV": {"r2SCAN": 0.16}}]}}, "stable_charges_in_HSE06": [1, 0, -1, -2], "charge_transition_levels": [{"transition": "(+1/0)", "above_valence_band_eV": {"HSE06": 0.29, "PBE0": 0.67}, "below_conduction_band_in_HSE06_eV": 5.4}, {"transition": "(0/-1)", "above_valence_band_eV": {"HSE06": 4.78, "PBE0": 5.17, "r2SCAN": 4.07, "r2SCAN_in_the_large_cell": 4.07}, "below_conduction_band_in_HSE06_eV": 0.91}, {"transition": "(-1/-2)", "above_valence_band_eV": {"HSE06": 5.39, "PBE0": 5.79, "r2SCAN": 4.54, "r2SCAN_in_the_large_cell": 4.55}, "below_conduction_band_in_HSE06_eV": 0.3}], "parts_alone": {"Ta_Hf": {"stable_charges_in_HSE06": [1, 0, -1], "charge_transition_levels": [{"transition": "(+1/0)", "above_valence_band_eV": {"HSE06": 4.55, "PBE0": 4.95, "r2SCAN": 3.86, "r2SCAN_in_the_large_cell": 3.86}, "below_conduction_band_in_HSE06_eV": 1.13}, {"transition": "(0/-1)", "above_valence_band_eV": {"HSE06": 5.18, "PBE0": 5.58, "r2SCAN": 4.34, "r2SCAN_in_the_large_cell": 4.34}, "below_conduction_band_in_HSE06_eV": 0.51}]}, "Y_Hf": {"stable_charges_in_HSE06": [1, 0, -1], "charge_transition_levels": [{"transition": "(+1/0)", "above_valence_band_eV": {"HSE06": 0.25, "PBE0": 0.63}, "below_conduction_band_in_HSE06_eV": 5.44}, {"transition": "(0/-1)", "above_valence_band_eV": {"HSE06": 0.47, "PBE0": 0.85}, "below_conduction_band_in_HSE06_eV": 5.22}]}}, "states": [{"method": "HSE06", "charge": 1, "stable_for_fermi_levels_eV": [0.0, 0.29], "net_spin_μB": 1, "structure": "One Ta lies on a 7-fold site of Hf, with 7 O at 1.90 to 2.20 Å. One Y lies on a 7-fold site of Hf, with 7 O at 2.16 to 2.37 Å. Those two atoms are 3.96 Å apart. Its largest moments, in μB, are 0.79 on O.", "energy_eV": {"HSE06": 17661.323}, "of_which_Kumagai_Oba_correction_eV": -0.05, "nearest_atoms": ["Ta 1.44 1.34 -0.20", "Y -1.44 -1.34 0.20", "O -0.16 0.34 -0.44", "O 0.32 2.79 0.47", "O 0.75 1.95 -2.05", "O 2.97 2.40 -1.12", "O 2.06 -0.11 1.17", "O 0.39 -2.41 0.60", "O 2.55 2.32 1.40", "O 2.49 -0.19 -1.38", "O -2.17 -2.83 -1.25", "O -3.03 -0.11 1.32", "O -2.59 -2.87 1.48", "O -2.58 -0.19 -1.44", "O -0.59 -0.55 2.26"], "next_state_found": {"method": "HSE06", "higher_by_eV": {"HSE06": 0.15}, "net_spin_μB": 1, "structure": "One Ta lies on a 7-fold site of Hf, with 7 O at 1.91 to 2.21 Å. One Y lies on a 7-fold site of Hf, with 7 O at 2.22 to 2.30 Å. Those two atoms are 3.98 Å apart. Its largest moments, in μB, are 0.76 on O."}}, {"method": "HSE06", "charge": 0, "stable_for_fermi_levels_eV": [0.29, 4.78], "net_spin_μB": 0, "structure": "One Ta lies on a 7-fold site of Hf, with 7 O at 1.90 to 2.21 Å. One Y lies on a 7-fold site of Hf, with 7 O at 2.15 to 2.33 Å. Those two atoms are 3.95 Å apart.", "energy_eV": {"HSE06": 17661.612}, "of_which_Kumagai_Oba_correction_eV": 0, "nearest_atoms": ["Ta 1.44 1.33 -0.22", "Y -1.44 -1.33 0.22", "O -0.15 0.33 -0.50", "O 0.33 2.77 0.46", "O 2.08 -0.10 1.13", "O 0.76 1.95 -2.08", "O 2.97 2.39 -1.14", "O 0.39 -2.41 0.55", "O 2.56 2.33 1.39", "O 2.50 -0.21 -1.40", "O -2.17 -2.84 -1.26", "O -0.67 -0.61 2.21", "O -3.09 -0.12 1.27", "O -2.60 -2.91 1.46", "O -2.58 -0.20 -1.47"], "next_state_found": {"method": "HSE06", "higher_by_eV": {"HSE06": 0.09}, "net_spin_μB": 0, "structure": "One Ta lies on a 7-fold site of Hf, with 7 O at 1.94 to 2.22 Å. One Y lies on a 7-fold site of Hf, with 7 O at 2.16 to 2.38 Å. Those two atoms are 4.02 Å apart."}}, {"method": "HSE06", "charge": -1, "stable_for_fermi_levels_eV": [4.78, 5.39], "net_spin_μB": 1, "structure": "One Y lies on a 7-fold site of Hf, with 7 O at 2.16 to 2.36 Å. One Ta lies on a 7-fold site of Hf, with 7 O at 2.00 to 2.23 Å. Those two atoms are 3.31 Å apart. Its largest moments, in μB, are 0.66 on Ta.", "energy_eV": {"HSE06": 17666.388}, "of_which_Kumagai_Oba_correction_eV": 0.226, "nearest_atoms": ["Y 1.24 -0.21 1.08", "Ta -1.24 0.21 -1.08", "O -0.65 0.82 0.73", "O 0.43 -0.92 -0.93", "O -0.04 1.67 -1.82", "O -1.83 -1.28 -2.51", "O 0.05 -1.85 1.84", "O -2.33 1.22 -2.71", "O -2.89 1.31 -0.11", "O -2.29 -1.36 0.10", "O 1.97 1.30 2.56", "O 2.88 -1.41 0.04", "O 2.40 1.38 -0.15", "O 2.43 -1.33 2.78"], "next_state_found": {"method": "HSE06", "higher_by_eV": {"HSE06": 0.06}, "net_spin_μB": 1, "structure": "One Ta lies on a 7-fold site of Hf, with 7 O at 2.02 to 2.23 Å. One Y lies on a 7-fold site of Hf, with 7 O at 2.16 to 2.37 Å. Those two atoms are 3.55 Å apart. Its largest moments, in μB, are 0.67 on Ta."}}, {"method": "HSE06", "charge": -2, "stable_for_fermi_levels_eV": [5.39, 5.69], "net_spin_μB": 2, "structure": "One Ta lies on a 7-fold site of Hf, with 7 O at 2.06 to 2.24 Å. One Y lies on a 7-fold site of Hf, with 7 O at 2.16 to 2.38 Å. Those two atoms are 3.33 Å apart. Its largest moments, in μB, are 1.21 on Ta.", "energy_eV": {"HSE06": 17671.776}, "of_which_Kumagai_Oba_correction_eV": 0.625, "nearest_atoms": ["Ta -1.26 0.20 -1.08", "Y 1.26 -0.20 1.08", "O -0.58 0.88 0.75", "O 0.48 -0.93 -0.92", "O 0.01 1.73 -1.81", "O 0.08 -1.85 1.85", "O -1.81 -1.34 -2.56", "O -2.27 -1.40 0.12", "O -2.91 1.33 -0.06", "O -2.36 1.25 -2.73", "O 2.00 1.31 2.58", "O 2.93 -1.40 0.05", "O 2.45 1.38 -0.14", "O 2.46 -1.33 2.79"], "next_state_found": {"method": "HSE06", "higher_by_eV": {"HSE06": 0.36}, "net_spin_μB": 0, "structure": "One Y lies on a 7-fold site of Hf, with 7 O at 2.17 to 2.36 Å. One Ta lies on a 7-fold site of Hf, with 7 O at 1.95 to 2.28 Å. Those two atoms are 3.32 Å apart."}}, {"method": "HSE06", "charge": -3, "stable_for_fermi_levels_eV": null, "net_spin_μB": 1, "structure": "One Ta lies on a 7-fold site of Hf, with 7 O at 2.10 to 2.24 Å. One Y lies on a 7-fold site of Hf, with 7 O at 2.16 to 2.40 Å. Those two atoms are 3.39 Å apart. Its largest moments, in μB, are 0.84 on Ta.", "energy_eV": {"HSE06": 17677.819}, "of_which_Kumagai_Oba_correction_eV": 1.151}, {"method": "HSE06", "charge": -4, "stable_for_fermi_levels_eV": null, "net_spin_μB": 0, "structure": "One Ta lies 0.56 Å from a 7-fold site of Hf, with 6 O at 1.97 to 2.69 Å and 1 Hf at 2.67 Å. One Y lies on a 7-fold site of Hf, with 7 O at 2.16 to 2.37 Å. Those two atoms are 4.43 Å apart. Of the host's other atoms, these have drawn together: O–Hf from 3.75 to 2.81 Å.", "energy_eV": {"HSE06": 17683.898}, "of_which_Kumagai_Oba_correction_eV": 1.788}], "search": {"charges_tried": [-4, -3, -2, -1, 0, 1, 2, 3], "r2SCAN_relaxations_in_the_small_cell": 355, "r2SCAN_relaxations_in_the_main_cell": 34, "HSE06_relaxations": 23}, "host_crystal": {"lattice": "relaxed in r²SCAN", "primitive_cell_Å": ["5.1140 0.0000 -0.0063", "0.0000 5.1815 0.0000", "-0.8642 0.0000 5.2243"], "atoms_Å": ["Hf 0.8923 0.2168 1.5230", "Hf 3.3574 4.9648 3.6950", "Hf 3.7896 2.8075 1.0828", "Hf 0.4602 2.3740 4.1351", "O -0.1845 3.8465 2.7241", "O 4.4343 1.3350 2.4938", "O 4.0022 1.2557 5.1060", "O 0.2476 3.9258 0.1120", "O 1.6318 0.8613 3.4243", "O 2.6180 4.3202 1.7937", "O 2.1859 3.4521 4.4058", "O 2.0639 1.7294 0.8121"], "static_permittivity_in_r2SCAN_xx_yy_zz": [19.8, 18.3, 15.0], "supercells": {"small": {"atoms": 96, "nearest_image_Å": 10.6}, "main": {"atoms": 144, "nearest_image_Å": 12.4, "matrix": [[-1, 2, -1], [1, 2, 1], [2, -1, -1]], "k_point": [0.23, -0.23, -0.208]}, "large": {"atoms": 288, "nearest_image_Å": 15.9}}}, "notes_on_the_results": {"notes_with_values_in_HSE06_unless_they_name_another_method": ["Y_Hf(+1) has a state in which atoms of the host have joined or left their sites to take the further holes, which isn't counted. It would lie under the less positive charges for a Fermi level below 0.79 eV. The state that is given lies 0.87 eV above it.", "Y_Hf(+2) has a state in which atoms of the host have joined or left their sites to take the further holes, which isn't counted. It would lie under the less positive charges for a Fermi level below 0.56 eV.", "In HSE06 the host traps a hole by itself, 0.10 eV from the band's edge, so a further one that a defect holds no more than 0.05 eV deeper isn't counted."]}, "run_times": ["search of many r²SCAN relaxations, four at a time, in the small cell, 11 runs (96 atoms): 1,325 to 4,014 s each on 16 vCPUs (AMD EPYC, Intel Xeon).", "r²SCAN relaxation, in the main cell, 36 runs: 79 to 510 s each on 8 vCPUs (AMD EPYC, Intel Xeon).", "HSE06 band edges, in the primitive cell (12 atoms): 17 s on 32 vCPUs (AMD EPYC).", "r²SCAN band edges, in the primitive cell, 2 runs (12 atoms): 8 to 42 s each on 32 vCPUs (AMD EPYC).", "HSE06 relaxation, in the main cell, 24 runs: 7 to 50 s each on one H100.", "r²SCAN relaxation, in the large cell: 94 s on 32 vCPUs (AMD EPYC).", "r²SCAN relaxation, in the large cell, 3 runs: 7 to 13 s each on one H100.", "PBE0 relaxation, in the main cell, 6 runs: 6 to 22 s each on one H100.", "PBE0 band edges, in the primitive cell (12 atoms): 15 s on 32 vCPUs (AMD EPYC)."]}